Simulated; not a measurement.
{"formula": "Tl2Bi2US6", "space_group": "C2/m", "property": "electric field gradients and quadrupole couplings", "method": {"name": "r²SCAN+rVV10", "program": "dft", "known_error": "In our tests on 74 crystals, none a known magnet or with a U, 83 quadrupole couplings lay typically 10% from the measured ones, but small ones can be far off, and in four salts with nearly degenerate d orbitals Fe's Mössbauer splittings were mostly 1.6 to 3 times too large."}, "notes": ["The gradients are for atoms at rest. Vzz is the tensor's principal value of largest size. A coupling is the size of eQVzz/h, for the isotope's tabulated quadrupole moment Q (Stone, IAEA, INDC(NDS)-0833, 2021, and for Bi arXiv:2503.19488). A site's number counts its element's sites in the structure's order. The gradients are calculated with harder PAW data than usual, which can change the gradients at elements other than Bi by about a tenth.", "Spin–orbit coupling is left out, which can move the gradients at and beside Tl, Bi and U. In our tests it moved some heavy elements' by next to nothing, and Bi's in Bi₂Se₃ by over half.", "The gradients are those of the magnetic state, whose order, uneven filling of the orbitals or slight distortion can give a site a gradient or an asymmetry that the structure's symmetry forbids. Where it makes a site's atoms differ, the largest is given. An NQR line leaves out the hyperfine field of that order, which would split it.", "The remaining notes are on the crystal's structure and ground state.", "A partly filled 5f shell has several states in r²SCAN, and a calculation can end in one that is up to 0.1 eV per atom above the lowest, with another gap and another ranking of the magnetic orders.", "The ground state's moments on uranium are the spins alone, without the orbital moments that spin–orbit coupling brings. The real moments on uranium, and their order, may be quite different, or they may vanish.", "r²SCAN puts the filled 5f levels of uranium too high and the empty ones too low, so the real gap may be much wider than r²SCAN's.", "The ground state's two gaps alone don't show whether spin–orbit coupling has inverted the bands.", "With spin–orbit coupling a gap in r²SCAN+rVV10 is usually too narrow, unless the bands are inverted, so it needn't be nearer the real one than the gap without.", "r²SCAN+rVV10 can choose the wrong magnetic order, or give one to a crystal that really has none."], "caution": "The crystal's structure or ground state is in some doubt; see the notes after the results.", "structure": {"cell": {"a": 7.04, "b": 12.177, "c": 7.763, "beta": 108}, "sites": [["Tl", "4g", 0, 0.1692, 0], ["Bi", "4h", 0, 0.3323, 0.5], ["U", "2c", 0, 0, 0.5], ["S", "4i", 0.2509, 0, 0.2948], ["S", "8j", 0.2311, 0.1614, 0.7047]], "relaxed_in": "r²SCAN+rVV10", "starting_structure": "a calculated one from the Alexandria database"}, "values": {"sites": {"Tl": {"Vzz_1e21_V_per_m2": -6.86, "asymmetry": 0.12}, "Bi": {"Vzz_1e21_V_per_m2": -3.85, "asymmetry": 0.43, "Vzz_axis": "at 56° to its shortest bond (to S)", "isotope": "209Bi", "quadrupole_coupling_size_MHz": 39.3, "highest_NQR_line_MHz": 6.46}, "U": {"Vzz_1e21_V_per_m2": null}, "S1": {"Vzz_1e21_V_per_m2": -6.77, "asymmetry": 0.05, "isotope": "33S", "quadrupole_coupling_size_MHz": 11.4, "highest_NQR_line_MHz": 5.68}, "S2": {"Vzz_1e21_V_per_m2": -5.75, "asymmetry": 0.24, "isotope": "33S", "quadrupole_coupling_size_MHz": 9.65, "highest_NQR_line_MHz": 4.87}}}, "ground_state": {"method": "r²SCAN+rVV10", "program": "dft", "energy_above_hull_meV_per_atom": 28, "magnetic_order": "antiferromagnetic", "kind_of_order_is_decided_in_this_method": false}, "notes_on_the_results": {"notes": ["In 10²¹ V/m², Vzz comes out as +10.8 (asymmetry 0.67) at U. That isn't given as a value, since the f shell may be partly filled, and this calculation can't be relied on for which of its orbitals are filled.", "By Löwdin's projections, Bi's p orbital along the axis of Vzz holds 0.71 electrons, and the two across it 0.70 each on average. These counts move charge from anions to cations, so they compare only between sites with like neighbours, and to about 0.03 electron. In our tests an imbalance of under 0.2 electron followed the gradient poorly.", "The remaining notes are on the crystal's structure and ground state.", "The magnetic order is undecided, since the lowest states are too close to rank with confidence. The spins lie 7.0 Å or more apart and hardly couple, so they would be paramagnetic at all but the lowest temperatures.", "The gap depends on the order: in r²SCAN+rVV10 and on the same k-points, another state, with a net moment of 2.0 μB per formula unit, has a gap that is 0.07 eV narrower."]}, "run_times": {"this_property": ["r²SCAN+rVV10 single point with electric field gradients (22 atoms, 80 k-points, spin-polarised, 800 eV cutoff): 15 min on 16 vCPUs (Intel Xeon).", "r²SCAN+rVV10 single point (22 atoms, 80 k-points, spin-polarised): 3.1 min on 16 vCPUs (Intel Xeon).", "Together these used 4.7 vCPU-hours."]}}